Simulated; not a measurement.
{"formula": "HfPdGa", "space_group": "P-62m", "property": "optical response and colour of a metal", "method": {"name": "r²SCAN", "program": "dft", "known_error": "In our tests on 21 metals, its reflectance near 633 nm missed the measured one by 4 percentage points in the median, but by 19 to 28 in copper, TiN and AuAl₂, and in an earlier test by 38 in VN."}, "notes": ["The spectrum is that of independent particles, without local fields or spin–orbit coupling. The free electrons' damping isn't calculated, but taken as 0.1 eV. The transitions between bands are smeared by 0.1 eV, and their lifetimes, which would smooth peaks and dips, are left out.", "A reflectance is a flat surface's at normal incidence, and the colour is that of its mirror reflection in daylight. They and ε are means over polarisations. The film is free-standing and has that mean ε, and the sunlight is AM1.5G. The sphere is far smaller than the wavelength, and a value for a range is a mean over photon energy.", "The lowest plasmon is taken as the first energy at which ε₁ rises through zero with an ε₂ under 2, or under 5 if that zero is sharp. The strongest peak of energy loss can lie far higher. Over 8 eV ε₁ often grazes zero, so the plasmon can be many eV wide, and another zero could have counted. Its energy hasn't been tested against measurement.", "The remaining notes are on the crystal's structure and ground state.", "A measured crystal that otherwise matches it is reported with a distortion to a lower symmetry, which the calculated one lacks."], "caution": "Some of these results are doubtful; see the notes after them.", "structure": {"cell": {"a": 7.158, "c": 3.462}, "sites": [["Hf", "3f", 0.3958, 0, 0], ["Pd", "1a", 0, 0, 0], ["Pd", "2d", "1/3", "2/3", 0.5], ["Ga", "3g", 0.732, 0, 0.5]], "relaxed_in": "r²SCAN", "starting_structure": "a calculated one from the Alexandria database"}, "values": {"unscreened_plasma_energy_of_free_electrons_eV": 2.87, "least_unscreened_plasma_energy_over_polarisations_eV": 0.87, "polarisation_of_plasmon_and_onset": "along c", "lowest_plasmon_eV": 14.3, "interband_onset_eV": null, "reflectance_percent": {"450 nm": 50, "550 nm": 54, "633 nm": 53, "650 nm": 53}, "permittivity_at_633_nm": {"ε1": 10, "ε2": 24}, "interband_ε2": {"0.5 eV": 5.8, "0.75 eV": 16, "1 eV": 33, "1.25 eV": 28, "1.5 eV": 26, "2 eV": 24, "3 eV": 16, "5 eV": 11}, "colour_CIELAB": {"L*": 79, "a*": -3, "b*": 3, "C*": 4}, "sunlight_absorbed_by_an_opaque_piece_percent": 46, "daylight_through_a_10_nm_film_percent": 17, "width_of_hyperbolic_range_eV": 0.39, "absorption_of_a_small_sphere_in_water_um2_per_um3": {"400 to 700 nm": 12, "700 to 1350 nm": 3.6}, "mean_interband_ε2_from_800_to_2500_nm": 23}, "ground_state": {"method": "r²SCAN", "program": "dft", "energy_above_hull_meV_per_atom": 13, "magnetic_order": "none"}, "notes_on_the_results": {"notes": ["The free electrons' plasma energy is 2.87 eV (0.9 across c and 4.8 along c). The plasmon is given for light polarised along c, where the crystal conducts best. That polarisation's ε₁ first rises through zero at 0.76 eV, but with an ε₂ of 11 that is too damped to count as a plasmon. The lowest zero that is sharp, or has little loss, is the plasmon at 14.30 eV.", "Up to 8 eV, the mean ε₂ of the transitions between bands has local peaks of 32 at 1.0 eV and 16 at 3.8 eV. For light polarised along c, the ε₂ of the transitions between bands is already over 1 at 0.3 eV, the lowest energy that is looked at, so no onset is given. A clear window, in which it stays under 1 just above the plasmon, is looked for only where the plasmon lies under 5 eV.", "Between 0.5 and 5 eV, a small sphere of it in water absorbs with its most prominent peak at 3.40 eV, where its cross-section for each volume is 24 μm² per μm³ and ε is 1.3 + 13i for the polarisation that absorbs most. By 5 eV that cross-section has risen further, to 47. The sphere's plasmon needs ε₁ near −3.5 and a small ε₂.", "From 0.3 eV, the lowest energy that is looked at, to 0.69 eV the crystal is hyperbolic: ε₁ is negative for one polarisation and positive for another, and in both larger in size than ε₂. The loss matters least at 0.43 eV, where ε is 39 + 6.0i across c and −88 + 30i along c. Its upper end is set by the negative ε₁, and just beyond it ε is −9.2 + 10i along c.", "Its free electrons move almost only along one direction. Such a metal often opens a gap by a Peierls distortion, which needs a larger cell or less symmetry than the relaxation allows.", "The remaining notes are on the crystal's structure and ground state.", "The crystal lies 13 meV per atom above another structure of this formula, one built by analogy with a form of HfPdGe, in space group P2_1/m.", "Another structure of this formula, a measured one (COD 8102958) in space group P-62c, lies 8 meV per atom below the crystal."]}, "run_times": {"this_property": ["r²SCAN single point with independent-particle optics (9 atoms, 468 k-points, 163 bands, k·p interpolation between the k-points): 4.2 min on 4 vCPUs (Intel Xeon)."]}}